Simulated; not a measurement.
{"formula": "NaB3O5", "space_group": "P2_1/c", "property": "relaxed structure and ground state", "method": {"name": "PBE+D3", "program": "dft", "in_general": "The crystal is relaxed with density functional theory in a plane-wave PAW code, using PBE+D3, with spin. That is PBE, a GGA functional, with the D3(BJ) correction for dispersion forces. DFT starts from a learned potential's guess (PET-MAD or PET-OMat) where that lies near the starting structure, and from the starting structure too where the guess goes far. A few collinear magnetic orders are tried wherever a moment survives, and the relaxation keeps the starting symmetry unless such an order lowers it. All this is at 0 K, for perfectly ordered crystals, without zero-point energy, spin–orbit coupling or a Hubbard U."}, "structure": {"cell": {"a": 8.971, "b": 11.114, "c": 12.156, "beta": 90.12}, "sites": [["Na", "4e", 0.0625, 0.1633, 0.2135], ["Na", "4e", 0.3896, 0.092, 0.0776], ["Na", "4e", 0.4051, 0.6311, 0.0625], ["B", "4e", 0.0138, 0.2205, 0.9175], ["B", "4e", 0.1453, 0.6013, 0.4641], ["B", "4e", 0.2051, 0.6189, 0.6638], ["B", "4e", 0.2485, 0.1578, 0.4629], ["B", "4e", 0.2759, 0.1163, 0.674], ["B", "4e", 0.2892, 0.539, 0.8452], ["B", "4e", 0.3236, 0.5425, 0.3103], ["B", "4e", 0.3588, 0.1683, 0.8577], ["B", "4e", 0.3624, 0.7401, 0.787], ["O", "4e", 0.0177, 0.673, 0.4785], ["O", "4e", 0.059, 0.6777, 0.6738], ["O", "4e", 0.1133, 0.1886, 0.4023], ["O", "4e", 0.1749, 0.5723, 0.3574], ["O", "4e", 0.2218, 0.5189, 0.7454], ["O", "4e", 0.2218, 0.1633, 0.58], ["O", "4e", 0.2283, 0.5672, 0.5533], ["O", "4e", 0.3011, 0.5028, 0.195], ["O", "4e", 0.3084, 0.0396, 0.4298], ["O", "4e", 0.3019, 0.2025, 0.7563], ["O", "4e", 0.3189, 0.7139, 0.6822], ["O", "4e", 0.3518, 0.6529, 0.8689], ["O", "4e", 0.3696, 0.2504, 0.4417], ["O", "4e", 0.3991, 0.0509, 0.8768], ["O", "4e", 0.4193, 0.6496, 0.3144]], "relaxed_in": "PBE+D3", "starting_structure": "a measured one from the Crystallography Open Database", "before_relaxation": {"space_group": "P2_1/c", "cell": {"a": 8.99, "b": 11.033, "c": 12.107, "beta": 90.5}, "sites": [["Na", "4e", 0.0594, 0.161, 0.2141], ["Na", "4e", 0.3858, 0.0949, 0.0805], ["Na", "4e", 0.3992, 0.63, 0.0638], ["B", "4e", 0.0154, 0.2197, 0.9165], ["B", "4e", 0.1452, 0.6018, 0.4649], ["B", "4e", 0.2049, 0.6195, 0.6643], ["B", "4e", 0.2488, 0.1577, 0.4641], ["B", "4e", 0.2773, 0.1189, 0.6741], ["B", "4e", 0.286, 0.5403, 0.8471], ["B", "4e", 0.3214, 0.5399, 0.3115], ["B", "4e", 0.3603, 0.1726, 0.8572], ["B", "4e", 0.3601, 0.7412, 0.7882], ["O", "4e", 0.0177, 0.6729, 0.4795], ["O", "4e", 0.0598, 0.6797, 0.6742], ["O", "4e", 0.1157, 0.1913, 0.4008], ["O", "4e", 0.1735, 0.5718, 0.3593], ["O", "4e", 0.221, 0.5198, 0.7472], ["O", "4e", 0.2231, 0.1664, 0.5803], ["O", "4e", 0.2273, 0.5677, 0.5546], ["O", "4e", 0.2973, 0.5009, 0.1969], ["O", "4e", 0.3031, 0.0365, 0.4326], ["O", "4e", 0.3084, 0.2056, 0.7545], ["O", "4e", 0.3193, 0.7147, 0.6837], ["O", "4e", 0.3477, 0.6555, 0.8709], ["O", "4e", 0.3723, 0.2457, 0.4408], ["O", "4e", 0.3953, 0.0541, 0.8796], ["O", "4e", 0.4169, 0.6472, 0.3163]]}}, "values": {"volume_Å3_per_atom": 11.22, "density_g_per_cm3": 2.23, "formation_energy_eV_per_atom": -2.405, "band_gap_eV": 5.39, "least_direct_gap_eV": 5.39, "magnetic_order": "none"}, "measured": ["The calculation began from the structure of COD 2107353 (Krogh-Moe, Acta Crystallographica Section B, 1972)."], "notes_on_the_results": {"notes": ["Relaxed NaB₃O₅: space group P2_1/c, 108 atoms in the primitive cell, 11.22 Å³ per atom, 2.23 g/cm³", "Neighbours: Na1 has 7 O at 2.36 to 2.90 Å. Na2 has 6 O at 2.25 to 2.82 Å [1 more O at 3.11 Å]. Na3 has 6 O at 2.35 to 2.77 Å [1 more O at 3.07 Å]. B1, B2, B5, B6, B8 and B9 have 3 O at 1.35 to 1.41 Å. B3, B4 and B7 have 4 O at 1.45 to 1.52 Å. O1, O2, O3, O4, O7, O8, O11, O12 and O15 have 2 B at 1.36 to 1.49 Å (119 to 131° apart) and 1 Na at 2.25 to 2.51 Å. O5 has 2 B at 1.37 and 1.50 Å (121° apart) and 2 Na at 2.51 and 2.82 Å. O6 and O10 have 2 B at 1.35 to 1.45 Å (120 to 139° apart) and 1 Na at 2.67 to 2.90 Å. O9 and O14 have 2 B at 1.36 to 1.48 Å (117 to 137° apart) and 2 Na at 2.49 to 2.77 Å. O13 has 2 B at 1.37 and 1.52 Å (122° apart) and 2 Na at 2.41 and 2.42 Å. The shortest Na–B distance is 2.82 Å and Na–Na 3.42 Å.", "Formation energy: −2.405 eV per atom, from bcc Na (space group Im-3m), α-rhombohedral B (space group R-3m) and O₂ molecules.", "Magnetism: no moments survive from a start with parallel spins.", "Band gap (PBE+D3): 5.39 eV, direct, at Γ."]}, "run_times": {"this_calculation": ["The learned potential PET-MAD, first guess at the structure, which DFT may not use (108 atoms): 37 s on 4 vCPUs (Intel Xeon).", "PBE+D3 single point, 2 runs (108 atoms): 61 s (36 k-points) and 70 s (12 k-points, spin-polarised) on 16 vCPUs.", "PBE+D3 relaxation (108 atoms, 12 k-points, 8 steps): 39 s on 16 vCPUs (Intel Xeon).", "PBE+D3 single point with band energies, 2 runs (108 atoms, 12 k-points): 26 s (bands at 5 k-points) and 2.0 min (bands at 56 k-points) on 16 vCPUs.", "s-dftd3, D3 dispersion energies at several volumes (108 atoms): 1 s on 4 vCPUs (AMD EPYC).", "Together these used 87 vCPU-minutes."]}}